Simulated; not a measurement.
{"film": "amorphous In–Ga oxide (In:Ga = 1:5)", "defect": "one added H", "method": "Plane-wave PAW DFT in VASP 6.6.1, with the potentials In_d, Ga_d_GW, Zn, O and H, at 450 eV, in a periodic amorphous cell of about 72 metal atoms, made self-consistent at the one k-point (¼, ¼, ¼). Each run begins with a rough one in PBEsol, which in a charged cell gives a BRMIX warning, as it starts from neutral atoms. Every run is a single point at a structure that r²SCAN relaxed in our DFT code, in a cell that a learned potential had quenched. A defect's structure is a minimum from a search about one site. It needn't be the lowest there, nor its charge the stable one. The cell has one defect for about 100 O, and a uniform background cancels any charge. Its O are matched to the perfect film's by the least movement, which also names any vacant site, and a distance from the defect is from the nearest of that site and its H. The O K edge is the absorption of X-rays by one O's 1s electron, in the dipole approximation, as the mean of three polarisations. The cell is made self-consistent, without spin, with a whole 1s electron or half of one taken from that O and from the cell, in the meta-GGA r²SCAN or LAK. With that density held, the empty levels are found at four special k-points. A line's energy is its level, plus the cost in total energy of the whole hole in the same functional, plus one constant for each method, which puts crystalline ZnO's highest peak at 537.6 eV, the median of seven published spectra, which span 1.1 eV. Lines are Gaussians, 1 eV wide at half height, and there are no vibrations or excitations of a second electron. Everything is for 528 to 548 eV. The edge is where the cross-section first reaches 0.25 Mb, the mean energy is weighted by it, and a peak is a maximum that stands out by 3% of the highest. An initial-state shift is the depth of r²SCAN's 1s level with no hole, less the mean in the perfect cell. For that, the levels of the half of the atoms that lie furthest from the defect are aligned with the perfect cell's. The O is the hydroxyl's, or at a vacancy the one within 4 Å whose level the vacancy changes most, up or down. It's compared with the O at the same site of the perfect film. A film's spectrum would be the mean over all its O. The initial-state shifts aren't corrected for the charged defect's periodic images or background. In, Ga and Zn count as bonded to O within 2.65, 2.35 and 2.5 Å, and to H within 2.45, 2.2 and 2.25, and H to O within 1.3.", "film's_making": "The film is modelled by 8 cubic, periodic and stoichiometric cells of 180 atoms, with no surface and no hydrogen of their own. A learned potential cooled each from a melt, at 10 K/ps from 1,900 to 700 K, at no pressure. r²SCAN relaxed the cells to zero pressure, though a cube keeps a shear stress of about 1 GPa, and aged them: it put a vacancy (neutral, and +2) or a proton at each O, or a hydride beside each metal atom, relaxed, undid that and relaxed again, and kept any form that was over 0.04 eV lower with no O–O or metal–metal bond. A wider search can still find lower ones. A sputtered or ALD film isn't made so, and its structure may differ.", "known_errors": "At three sites in r²SCAN with a whole hole, a 3×3×3 mesh in place of the four k-points changed the cross-section by 1% on average, and moved the edge and peaks by at most 0.1 eV, though a faint peak can come or go. No larger cell was tried, and no second code has repeated a spectrum.", "lab_check": "Six measured peaks of crystalline β-Ga₂O₃, In₂O₃ and Mg(OH)₂ were compared with our nearest ones. On the scale that we had fixed beforehand, from the highest peaks of ZnO and MgO, r²SCAN's with a whole hole were 1.0 eV off on average, or 30% of the peaks' spacing, which misses our bar of 15%. That matched different peaks of MgO, so after seeing the spectra we set the scale here on ZnO alone. On it the miss is 0.5 eV (15%) with a whole hole in either functional, which is no fresh test. Half a hole does as well on the oxides, but gives no separate first peak in the hydroxide. The heights weren't checked, and we found no measured spectrum of a film like these or of a defect.", "series": "O K edges: added H atoms in amorphous In–Ga oxide (In:Ga = 1:5)", "cell": {"name": "cell 3, site 161", "atoms_with_no_defect": "In12 Ga60 O108", "side_Å": 13.06, "film's_density_g/cm³": 5.5}, "charge": "+1", "hydrogen_is": "a hydroxyl", "atoms_within_4_Å_of_the_defect_or_described_below,_by_their_numbers_in_this_cell,_xyz_in_Å": "H 180: 0.00 0.00 0.00; O 83: -0.87 0.53 0.08; O 177: 1.37 -0.69 -0.16; Ga 24: -1.24 1.35 -1.54; Ga 48: 1.72 0.08 -1.77; In 11: -0.91 0.87 2.17; O 148: 0.21 -1.04 2.40; O 169: -0.79 -2.51 -0.28; Ga 16: 1.06 -2.43 0.24; O 113: 0.05 0.54 -2.61; O 130: 1.34 1.43 1.81; O 170: 2.49 1.69 -1.28; Ga 54: 1.76 -0.06 2.80; Ga 32: 2.54 2.06 0.56; Ga 46: -2.32 -2.37 0.77; O 73: -0.83 3.14 -1.66; O 81: -3.09 1.26 -1.54; Ga 21: -1.23 -2.77 -2.11; O 161: -3.57 -1.02 0.46; O 156: -1.30 2.91 1.99; O 80: -2.51 -0.29 2.94; O 179: 0.14 -2.30 -3.23; O 109: -2.72 -1.71 -2.34", "O": "atom 83", "is": "a hydroxyl's O", "neighbours_(and_how_many_O_each_metal_has)": "Ga at 1.85 Å (4 O), In at 2.12 Å (6 O); H at 1.019 Å", "from_the_defect_Å": 1.02, "in_the_perfect_film": "Ga at 1.86 Å (4 O), Ga at 1.99 Å (4 O), In at 2.09 Å (6 O)", "moved_from_there_Å": 0.61, "initial-state_shift_in_r²SCAN_eV": 0.22, "of_which_the_change_from_the_perfect_film_eV": 0.5, "absorption_in_the_perfect_film": {"cross-section_in_Mb_at_every_0.5_eV_from_528_eV": {"r²SCAN, whole hole": "0.00 0.00 0.00 0.00 0.00 0.00 0.01 0.07 0.25 0.52 0.80 0.97 1.01 0.88 0.83 0.81 0.69 0.60 0.62 0.66 0.66 0.72 0.79 0.72 0.61 0.60 0.67 0.68 0.61 0.52 0.44 0.37 0.34 0.31 0.27 0.27 0.28 0.27 0.27 0.27 0.27", "r²SCAN, half a hole": "0.00 0.00 0.00 0.00 0.00 0.01 0.04 0.12 0.23 0.39 0.58 0.81 0.90 0.90 0.97 0.97 0.86 0.77 0.77 0.74 0.74 0.89 0.94 0.83 0.75 0.77 0.85 0.86 0.78 0.69 0.60 0.51 0.44 0.39 0.36 0.35 0.33 0.32 0.30 0.30 0.30", "LAK, whole hole": "0.00 0.00 0.00 0.00 0.00 0.00 0.02 0.09 0.27 0.52 0.78 0.94 0.99 0.88 0.85 0.80 0.67 0.59 0.61 0.63 0.61 0.68 0.75 0.67 0.57 0.58 0.65 0.67 0.61 0.52 0.43 0.36 0.33 0.30 0.27 0.26 0.27 0.27 0.27 0.27 0.27"}, "peaks_in_eV_(and_Mb)": {"r²SCAN, whole hole": "533.8 (1.02), 539.0 (0.79), 541.3 (0.69)", "r²SCAN, half a hole": "535.2 (0.99), 538.9 (0.95), 541.3 (0.87)", "LAK, whole hole": "533.8 (0.99), 538.9 (0.75), 541.3 (0.67)"}, "edge_eV": {"r²SCAN, whole hole": 532.0, "r²SCAN, half a hole": 532.06, "LAK, whole hole": 531.96}, "mean_energy_eV": {"r²SCAN, whole hole": 538.49, "r²SCAN, half a hole": 538.91, "LAK, whole hole": 538.47}}, "absorption_with_the_defect": {"cross-section_in_Mb_at_every_0.5_eV_from_528_eV": {"r²SCAN, whole hole": "0.00 0.00 0.00 0.00 0.00 0.00 0.00 0.00 0.01 0.04 0.15 0.32 0.47 0.59 0.62 0.57 0.59 0.63 0.66 0.73 0.89 1.11 1.35 1.59 1.56 1.26 0.99 0.82 0.65 0.49 0.40 0.37 0.38 0.42 0.44 0.39 0.33 0.29 0.27 0.26 0.25", "r²SCAN, half a hole": "0.00 0.00 0.00 0.00 0.00 0.00 0.00 0.01 0.02 0.07 0.16 0.26 0.37 0.50 0.56 0.54 0.55 0.57 0.57 0.62 0.74 0.75 0.72 0.89 1.18 1.44 1.68 1.82 1.50 0.94 0.65 0.56 0.58 0.62 0.58 0.52 0.46 0.40 0.37 0.34 0.31", "LAK, whole hole": "0.00 0.00 0.00 0.00 0.00 0.00 0.00 0.00 0.01 0.04 0.13 0.28 0.43 0.56 0.63 0.60 0.62 0.64 0.69 0.74 0.86 1.05 1.31 1.56 1.52 1.23 0.99 0.82 0.67 0.51 0.40 0.36 0.37 0.40 0.43 0.39 0.33 0.29 0.27 0.26 0.25"}, "peaks_in_eV_(and_Mb)": {"r²SCAN, whole hole": "534.8 (0.62), 539.7 (1.63), 544.9 (0.44)", "r²SCAN, half a hole": "541.4 (1.82), 544.5 (0.62)", "LAK, whole hole": "539.7 (1.59), 545.0 (0.43)"}, "edge_eV": {"r²SCAN, whole hole": 533.31, "r²SCAN, half a hole": 533.46, "LAK, whole hole": 533.41}, "mean_energy_eV": {"r²SCAN, whole hole": 539.75, "r²SCAN, half a hole": 540.56, "LAK, whole hole": 539.78}}, "change_from_the_perfect_film_eV": {"edge": {"r²SCAN, whole hole": 1.31, "r²SCAN, half a hole": 1.4, "LAK, whole hole": 1.45}, "mean energy": {"r²SCAN, whole hole": 1.26, "r²SCAN, half a hole": 1.65, "LAK, whole hole": 1.31}}, "run_times": ["r²SCAN ground state, with core levels and field gradients, in VASP, 2 runs (180 to 181 atoms): 642 to 688 s each on 16 vCPUs (AMD EPYC, Intel Xeon).", "r²SCAN single point with a core hole, and its absorption at that density, in VASP, 2 runs (180 to 181 atoms): 2,252 to 3,123 s each on 16 vCPUs (AMD EPYC, Intel Xeon).", "r²SCAN single point with half a core hole, and its absorption at that density, in VASP, 2 runs (180 to 181 atoms): 1,504 to 3,330 s each on 16 vCPUs (AMD EPYC).", "LAK single point with a core hole, and its absorption at that density, in VASP, 2 runs (180 to 181 atoms): 2,662 to 3,589 s each on 16 vCPUs (AMD EPYC, Intel Xeon).", "LAK ground state, with core levels and field gradients, in VASP, 2 runs (180 to 181 atoms): 761 to 1,088 s each on 16 vCPUs (AMD EPYC, Intel Xeon)."]}